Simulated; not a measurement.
{"formula": "C6H6Br2Cl2CuN4", "space_group": "P2_1/c", "property": "orbital make-up of the electronic states", "method": {"name": "r²SCAN+rVV10, with Löwdin's projections of the states", "program": "our DFT code", "known_error": "In our tests on 61 crystals, our DFT code and VASP agreed within 0.05 eV on a centre and 1 point on a share nine times in ten, but another choice of orbitals often changes a share by 10 to 60% of itself, and typically moves a centre by 0.1 eV, or by 0.3 for an early metal's d and 0.7 for a metal's p."}, "notes": ["Our DFT code projects the states on free atoms' orbitals, made orthogonal by Löwdin's method, and our own script averages over energy, so counts and shares are approximate.", "A shell's centre is the mean energy of the middle 80% of its filled states, over all its element's atoms, and its marks are the means around their 10% and 90% points. Its count includes its share of the bonds, so a formally empty shell has one too.", "Energies are from the valence-band top, and states are counted down to −12 eV. A shell may have gaps between its marks, so its centre is a mean and needn't be a level. Weight in a distant band can pull a mark far out, and the centre too.", "The shares of the highest filled and the lowest empty state are means over any states that are degenerate with them. Those within 0.3 eV can differ, since a flatter band nearby can outweigh that state.", "The rest of the states lies in shells that aren't named, such as most elements' outer s, or in no orbital, as between the atoms. Most metals' empty p shells aren't projected on, so their neighbours' counts and shares take in part of that weight.", "These states are calculated without spin–orbit coupling, which would split Br 4p.", "The remaining notes are on the crystal's structure and ground state.", "Another structure of this formula may hold other molecules, as an isomer does, and then isn't a form of the same compound.", "r²SCAN binds monovalent Cu in halides too weakly against divalent Cu and the metal, by 0.3 to 0.5 eV for each Cu atom in our tests against measurement. So it makes the real CuCl, CuBr and CuI unstable, and halides with less Cu too stable.", "Without a U, the gap in r²SCAN+rVV10 of a compound with moments on an open d shell can be several times too narrow.", "r²SCAN+rVV10 can choose the wrong magnetic order, or give one to a crystal that really has none."], "caution": "Some of these results are doubtful; see the notes after them.", "values": {"filled_shells": {"Cu 3d": {"electrons_per_atom": 9.3, "centre_eV": -2.18, "lower_mark_eV": -3.9, "upper_mark_eV": -0.6}, "C 2p": {"electrons_per_atom": 2.7, "centre_eV": -5.13, "lower_mark_eV": -9.9, "upper_mark_eV": -0.9}, "N 2p": {"electrons_per_atom": 3.3, "centre_eV": -5.75, "lower_mark_eV": -10.2, "upper_mark_eV": -1.2}, "H 1s": {"electrons_per_atom": 0.6, "centre_eV": -7.35, "lower_mark_eV": -10.5, "upper_mark_eV": -5.1}, "Br 4p": {"electrons_per_atom": 5.0, "centre_eV": -2.68, "lower_mark_eV": -5.6, "upper_mark_eV": -0.7}, "Cl 3p": {"electrons_per_atom": 5.6, "centre_eV": -1.87, "lower_mark_eV": -3.5, "upper_mark_eV": -0.6}}, "shares_within_0.3_eV_of_the_valence_band_top_percent": {"Cl 3p": 33, "Cu 3d": 32, "C 2p": 12, "Br 4p": 12, "N 2p": 8, "the rest": 3}, "shares_within_0.3_eV_of_the_conduction_band_bottom_percent": {"Cu 3d": 56, "Cl 3p": 24, "N 2p": 9, "C 2p": 1, "Br 4p": 1, "the rest": 9}, "shares_of_the_highest_filled_state_percent": {"Cl 3p": 51, "Cu 3d": 42, "N 2p": 2, "C 2p": 2, "Br 4p": 2, "the rest": 2}, "shares_of_the_lowest_empty_state_percent": {"Cu 3d": 57, "Cl 3p": 23, "N 2p": 9, "C 2p": 1, "Br 4p": 1, "H 1s": 1, "the rest": 9}, "other_spins_edge_below_the_valence_band_top_eV": 0.18, "other_spins_edge_above_the_conduction_band_bottom_eV": 2.76, "top_and_bottom_have_opposite_spins": false}, "structure": {"cell": {"a": 3.742, "b": 14.991, "c": 9.765, "beta": 93.71}, "sites": [["Cu", "2a", 0, 0, 0], ["C", "4e", 0.0318, 0.1959, 0.7064], ["C", "4e", 0.145, 0.6325, 0.8754], ["C", "4e", 0.1774, 0.5568, 0.7939], ["N", "4e", 0.0279, 0.573, 0.6685], ["N", "4e", 0.096, 0.1571, 0.8292], ["H", "4e", 0.1146, 0.2366, 0.186], ["H", "4e", 0.234, 0.18, 0.9155], ["H", "4e", 0.3006, 0.4935, 0.8186], ["Br", "4e", 0.3076, 0.6439, 0.0596], ["Cl", "4e", 0.4259, 0.0997, 0.1003]], "relaxed_in": "r²SCAN+rVV10", "starting_structure": "a measured one from the Crystallography Open Database"}, "ground_state": {"method": "r²SCAN+rVV10", "program": "our DFT code", "energy_above_hull_meV_per_atom": 289, "magnetic_order": "ferromagnetic", "kind_of_order_is_decided_in_this_method": false}, "notes_on_the_results": {"notes": ["What a shell has below the lowest energy that is counted, as in the 2s bands of N, O and F, is left out, so its count can be short. That limit may run through a band here, so the marks and centres of N 2p and H 1s may depend on it.", "The remaining notes are on the crystal's structure and ground state.", "Its volume ends 5% smaller than in the measured structure from which it began. The calculation leaves out thermal and zero-point expansion.", "Another structure of this formula, in space group C2/c, lies 57 meV per atom below the crystal.", "The magnetic order is undecided, since the lowest states are too close to rank with confidence.", "The gap depends on the order: in r²SCAN+rVV10 and on the same k-points, another state, with opposed spins and no net moment, has a gap that is 0.15 eV wider."]}, "run_times": {"this_property": ["Our DFT code, r²SCAN+rVV10 single point with density of states (42 atoms, 63 k-points, 360-point k-mesh for the density of states, spin-polarised): 3.3 min on 16 vCPUs (AMD EPYC)."]}}